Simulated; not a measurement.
{"formula": "CaPbCr2O8", "space_group": "P-3m1", "property": "spin–orbit splittings at the band edges", "method": {"name": "r²SCAN with spin–orbit coupling", "program": "dft", "known_error": "In our tests on 11 semiconductors with no atom heavier than tellurium, r²SCAN's split-off energies were typically 5% under the measured ones (in Carrier and Wei, arXiv:cond-mat/0403409), while its gaps are usually too narrow, and its spin splittings have had only one test against measurement (Sakano et al., arXiv:1205.3005)."}, "notes": ["The bands, and so the gap, were made self-consistent with spin–orbit coupling, with no atom moved.", "The crystal has an inversion, which with time reversal keeps every level twofold, so no band's spins are split.", "The remaining notes are on the crystal's structure and ground state.", "In a chromate or an alkali metal's vanadate, the gap in r²SCAN can be too wide, as four were by 15 to 23% in our tests.", "With spin–orbit coupling a gap in r²SCAN is usually too narrow, so it needn't be nearer the real one than the gap without."], "structure": {"cell": {"a": 5.631, "c": 7.167}, "sites": [["Ca", "1a", 0, 0, 0], ["Pb", "1b", 0, 0, 0.5], ["Cr", "2d", "1/3", "2/3", 0.2973], ["O", "2d", "1/3", "2/3", 0.521], ["O", "6i", 0.1725, 0.8275, 0.2242]], "relaxed_in": "r²SCAN", "starting_structure": "a calculated one from the Alexandria database"}, "values": {"r²SCAN_gap_without_the_coupling_eV": 2.59, "r²SCAN_gap_with_the_coupling_eV": 2.44, "valence_top_at": "H", "conduction_bottom_at": "A", "valence_spin_splitting_meV": 0, "valence_spin_splitting_coefficient_α_eV_Å": 0, "conduction_spin_splitting_meV": 0, "conduction_spin_splitting_coefficient_α_eV_Å": 0}, "ground_state": {"method": "r²SCAN", "program": "dft", "energy_above_hull_meV_per_atom": 55, "magnetic_order": "none"}, "notes_on_the_results": {"notes": ["Without the coupling, neither edge is a threefold level that lies clear of the other bands, so no split-off energy is given."]}, "run_times": {"this_property": ["r²SCAN+SOC single point with band energies (12 atoms, 4×4×4 k-mesh, with a search for the band edges over many further k-points): 9 s on 16 vCPUs (Intel Xeon)."]}}